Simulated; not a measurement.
{"formula": "IrPt3", "space_group": "R-3m", "property": "relaxed structure and formation energy", "method": {"name": "r²SCAN", "program": "dft", "known_error": "On alloys and other crystals with few anions or none in our tests, it missed measured formation enthalpies by 0.05 eV per atom and volumes by 1.5% on average. Its competing phases and elements may have used any of our builds. Put on one zero, their energies agreed within 0.13 meV per atom in nine of ten, but about one magnetic run in fifty ended in another state."}, "notes": ["A learned potential took the relaxation's first steps, and DFT finished it. No distortion of lower symmetry was looked for, except any that an order of spins or orbitals brings, so the crystal may be unstable against one.", "The values with spin–orbit coupling rest on a further run, with no atom moved. All the others leave it out.", "The hull is built from a list of measured and predicted phases of these elements, in the same method. Most of those were relaxed by a learned potential and then loosely by DFT, which in a few left the potential's cell as it was.", "In our tests the cohesive energies of 22 transition metals missed by 0.4 eV per atom on average, and a compound carries its elements' errors in proportion.", "The states at the Fermi level are averaged over about 0.1 eV.", "A label such as Pt1 counts that element's sites, in the structure's order.", "The formation energy is relative to fcc Ir and fcc Pt."], "structure": {"cell": {"a": 2.777, "c": 26.973}, "sites": [["Ir", "3a", 0, 0, 0], ["Pt", "3b", 0, 0, 0.5], ["Pt", "6c", 0, 0, 0.2519]], "relaxed_in": "r²SCAN", "before_relaxation": {"source": "a calculated one from the Alexandria database", "space_group": "R-3m", "cell": {"a": 2.79, "c": 27.327}, "sites": [["Ir", "3a", 0, 0, 0], ["Pt", "3b", 0, 0, 0.5], ["Pt", "6c", 0, 0, 0.252]]}}, "values": {"formation_energy_eV_per_atom": 0.04, "energy_above_hull_meV_per_atom": 40, "cohesive_energy_eV_per_atom": 6.0, "band_gap_eV": 0.0, "states_at_fermi_level_per_eV_per_atom": 1.51, "unenhanced_sommerfeld_coefficient_mJ_per_K2_per_mol_of_atoms": 3.56, "density_g_per_cm3": 21.5, "volume_Å3_per_atom": 15.01, "magnetic_order": "none", "formation_energy_with_spin_orbit_eV_per_atom": 0.041, "band_gap_with_spin_orbit_eV": 0.0, "states_at_fermi_level_with_spin_orbit_per_eV_per_atom": 1.46, "dimensions_of_bonding": 3, "is_polar": false, "nearest_neighbours_Å": {"Ir–Pt": 2.72, "Pt–Pt": 2.78}, "neighbours": {"Ir": "6 Pt at 2.72 Å and 6 Ir at 2.78 Å [cuboctahedron]", "Pt1": "12 Pt (6 at 2.78 and 6 at 2.80 Å) [cuboctahedron]", "Pt2": "3 Ir at 2.72 Å and 9 Pt (6 at 2.78 and 3 at 2.80 Å) [cuboctahedron]"}, "lowest_mixture_of_other_formulas": [{"formula": "Pt", "share_of_atoms": 0.75}, {"formula": "Ir", "share_of_atoms": 0.25}], "energy_above_that_mixture_meV_per_atom": 40}, "notes_on_the_results": {"notes": ["Another structure of this formula, one from Alexandria in space group P4/nmm, lies 29 meV per atom below the crystal. That structure has a formation energy of 0.010 eV per atom and 15.0 Å³ per atom, and is listed with 8 atoms in its primitive cell. On its own mesh of k-points, that structure's gap is zero in r²SCAN.", "The relaxed crystal is itself among the listed phases, one built by analogy with a form of CoPt₃.", "No lower state came from starting with parallel or opposed spins."]}, "run_times": {"relaxation_and_ground_state": ["The learned potential PET-MAD, first guess at the structure, which DFT may not use (4 atoms): 11 s on 4 vCPUs (Intel Xeon).", "r²SCAN single point, 9 runs: from 6 s (4 atoms, 784 k-points, light settings) to 17 s (4 atoms, 784 k-points, spin-polarised, light settings) on 4 vCPUs (AMD EPYC), summing to 89 s.", "r²SCAN single point, 4 runs (8 atoms, 392 k-points, spin-polarised, light settings): 7 to 12 s each on 16 vCPUs (AMD EPYC), summing to 38 s.", "r²SCAN relaxation (4 atoms, 675 k-points, 5 steps): 12 s on 4 vCPUs (AMD EPYC).", "r²SCAN relaxation (4 atoms, 3,456 k-points, 5 steps): 12 s on 16 vCPUs (AMD EPYC).", "r²SCAN single point with band energies (4 atoms, 784 k-points, bands at 338 k-points): 18 s on 4 vCPUs (AMD EPYC).", "r²SCAN single point with density of states (4 atoms, 2,646 k-points): 19 s on 4 vCPUs (AMD EPYC).", "r²SCAN+SOC single point with density of states (4 atoms, 2,646 k-points): 20 s on 16 vCPUs (AMD EPYC).", "Together these used 29 vCPU-minutes."]}}